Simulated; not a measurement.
{"formula": "C3H6ClN3O4", "space_group": "Cmc2_1", "property": "spin–orbit splittings at the band edges", "method": {"name": "r²SCAN with spin–orbit coupling", "program": "dft", "known_error": "In our tests on 11 semiconductors with no atom heavier than tellurium, r²SCAN's split-off energies were typically 5% under the measured ones (in Carrier and Wei, arXiv:cond-mat/0403409), while its gaps are usually too narrow, and its spin splittings have had only one test against measurement (Sakano et al., arXiv:1205.3005)."}, "notes": ["The bands, and so the gap, were made self-consistent with spin–orbit coupling, with no atom moved.", "Coordinates of k are in the reciprocal axes of the conventional cell.", "The remaining notes are on the crystal's structure and ground state.", "In a crystal of molecules, the gap in r²SCAN+rVV10 was typically 35 to 45% narrower than by G₀W₀ in our tests."], "structure": {"cell": {"a": 6.506, "b": 10.282, "c": 9.841}, "sites": [["C", "4a", 0, 0.247, 0], ["C", "8b", 0.1644, 0.1436, 0.0234], ["H", "4a", 0, 0.0381, 0.518], ["H", "4a", 0, 0.0424, 0.1749], ["H", "8b", 0.2346, 0.1098, 0.9295], ["H", "8b", 0.2224, 0.3336, 0.6011], ["O", "4a", 0, 0.2353, 0.766], ["O", "4a", 0, 0.4282, 0.855], ["O", "8b", 0.1668, 0.4, 0.1346], ["N", "4a", 0, 0.0507, 0.0701], ["N", "4a", 0, 0.3107, 0.8613], ["N", "4a", 0, 0.3584, 0.1006], ["Cl", "4a", 0, 0.1644, 0.359]], "relaxed_in": "r²SCAN+rVV10", "starting_structure": "a measured one from the Crystallography Open Database"}, "values": {"r²SCAN_gap_without_the_coupling_eV": 2.6, "r²SCAN_gap_with_the_coupling_eV": 2.59, "valence_top_at": "zone-boundary point k = (0, 1, 0)", "conduction_bottom_at": "zone-boundary point k = (0.5, 0.5, 0)", "valence_spin_splitting_meV": 0, "valence_spin_splitting_coefficient_α_eV_Å": "under 0.05", "conduction_spin_splitting_meV": 0, "conduction_spin_splitting_coefficient_α_eV_Å": "under 0.05"}, "ground_state": {"method": "r²SCAN+rVV10", "program": "dft", "energy_above_hull_meV_per_atom": 590, "magnetic_order": "none"}, "notes_on_the_results": {"notes": ["Without the coupling, neither edge is a threefold level that lies clear of the other bands, so no split-off energy is given.", "Spins at the valence edge: the band's two branches lie within 1 meV of each other. Near the zone-boundary point k = (0, 1, 0) they have no splitting that is linear in k, or one with a coefficient under 0.05 eV Å.", "Spins at the conduction edge: the band's two branches lie within 1 meV of each other. Near the zone-boundary point k = (0.5, 0.5, 0) they have no splitting that is linear in k, or one with a coefficient under 0.05 eV Å.", "The remaining notes are on the crystal's structure and ground state.", "Its volume ends 5% smaller than in the measured structure from which it began. The calculation leaves out thermal and zero-point expansion."]}, "run_times": {"this_property": ["r²SCAN single point (34 atoms, 32 k-points): 6 s on 4 vCPUs (AMD EPYC).", "r²SCAN single point (34 atoms, 120 k-points): 10 s on 16 vCPUs (AMD EPYC).", "r²SCAN single point with band energies, 2 runs (34 atoms, 32 k-points): 10 s (bands at 22 k-points) and 15 s (bands at 57 k-points) on 16 vCPUs (AMD EPYC).", "r²SCAN single point with band energies (34 atoms, 32 k-points, bands at 9 k-points): 12 s on 4 vCPUs (AMD EPYC).", "r²SCAN+SOC single point with band energies (34 atoms, 32 k-points, with a search for the band edges): 5.2 min on 16 vCPUs (AMD EPYC).", "Together these used 95 vCPU-minutes."]}}